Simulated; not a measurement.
{"formula": "NiGaBO4", "space_group": "Cmcm", "property": "effective masses", "method": {"name": "r²SCAN+U without spin–orbit coupling or phonons, as the bare bands' conductivity masses, averaged over each edge's carriers at 300 K", "program": "The DFT code and BoltzTraP2 26.3.1", "known_error": "We have no test on magnets, whose masses depend strongly on the functional and the U."}, "notes": ["A carrier's mass is the harmonic mean over directions.", "The distance to the next band is the least at one k-point, among the states within 0.1 eV of the edge.", "The masses are averaged over magnetic domains.", "The moments are held in their order, which a real crystal may have lost at 300 K. Another order, even of nearly the same energy, can halve or double a heavy mass.", "These masses can depend strongly on the U, and with the same U two codes differed by a quarter in one of our tests. Real carriers in such a crystal may hop as small polarons, which are left out.", "The remaining notes are on the crystal's structure and ground state.", "In our tests on oxides of divalent Mn or Ni, the gap in r²SCAN with a U was mostly too narrow, by up to 1.8 eV.", "r²SCAN+U can choose the wrong magnetic order, or give one to a crystal that really has none."], "values": {"electron_mass_mₑ": 0.41, "electron_masses_by_direction_mₑ": {"along c": 0.31, "along b": 0.45, "along a": 0.51}, "electron_density_of_states_mass_mₑ": 0.41, "effective_density_of_conduction_states_at_300_K_per_cm3": 6.5e+18, "distance_to_the_next_conduction_band_of_its_spin_eV": 0.47, "hole_mass_mₑ": 2.1, "hole_masses_by_direction_mₑ": {"along c": 1.5, "along a": 2.2, "along b": 3.5}, "hole_density_of_states_mass_mₑ": 2.1, "effective_density_of_valence_states_at_300_K_per_cm3": 7.4e+19, "distance_to_the_next_valence_band_of_its_spin_eV": 0.27}, "structure": {"cell": {"a": 5.4, "b": 8.215, "c": 5.637}, "sites": [["Ni", "4a", 0, 0, 0], ["Ga", "4c", 0, 0.3483, 0.25], ["B", "4c", 0, 0.6498, 0.25], ["O", "8f", 0, 0.2486, 0.5403], ["O", "8g", 0.219, 0.529, 0.25]], "relaxed_in": "r²SCAN+U (U = 2.4 eV on Ni)", "starting_structure": "a calculated one from the Alexandria database"}, "ground_state": {"method": "r²SCAN+U", "program": "dft", "energy_above_hull_meV_per_atom": 93, "magnetic_order": "antiferromagnetic"}, "notes_on_the_results": {"notes": ["The magnetic cell is twice as large as the crystal's primitive cell. That folds the bands, so the next band can be the same one, brought from another wavevector."]}, "run_times": {"this_property": ["r²SCAN+U single point with band energies, 6 runs (28 atoms, 192 k-points, spin-polarised): from 28 s (bands at 67 k-points) to 87 s (bands at 320 k-points) on 16 vCPUs (AMD EPYC), summing to 5.4 min.", "BoltzTraP2, band interpolation and Boltzmann transport (28 atoms, 8 bands, 498 irreducible k-points): 26 s on 4 vCPUs (Intel Xeon).", "Together these used 88 vCPU-minutes."]}}